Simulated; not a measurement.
{"formula": "Cd3ZnF8", "space_group": "Pm-3m", "property": "relaxed structure and formation energy", "method": {"name": "r²SCAN", "program": "dft", "known_error": "On oxides and halides in our tests, it missed measured formation enthalpies by 0.07 eV per atom and volumes by 1% on average. Its competing phases and elements may have used any of our builds. Put on one zero, their energies agreed within 0.13 meV per atom in nine of ten, but about one magnetic run in fifty ended in another state."}, "notes": ["A learned potential took the relaxation's first steps, and DFT finished it. No distortion of lower symmetry was looked for, except any that an order of spins or orbitals brings, so the crystal may be unstable against one.", "The hull is built from a list of measured and predicted phases of these elements, in the same method. Most of those were relaxed by a learned potential and then loosely by DFT, which in a few left the potential's cell as it was.", "The formation energy is relative to hcp Cd, hcp Zn and F₂ molecules.", "Our list of phases has no other structure of this formula, so none was compared.", "The gap of a halide in r²SCAN is typically 25 to 35% too narrow, by our tests."], "structure": {"cell": {"a": 5.292}, "sites": [["Cd", "3c", 0, 0.5, 0.5], ["Zn", "1a", 0, 0, 0], ["F", "8g", 0.2417, 0.2417, 0.2417]], "relaxed_in": "r²SCAN", "before_relaxation": {"source": "a calculated one from the Alexandria database", "space_group": "Pm-3m", "cell": {"a": 5.391}, "sites": [["Cd", "3c", 0, 0.5, 0.5], ["Zn", "1a", 0, 0, 0], ["F", "8g", 0.2418, 0.2418, 0.2418]]}}, "values": {"formation_energy_eV_per_atom": -2.468, "energy_above_hull_meV_per_atom": 51, "cohesive_energy_eV_per_atom": 3.44, "band_gap_eV": 3.8, "gap_is_direct": false, "least_direct_gap_eV": 3.91, "density_g_per_cm3": 6.21, "volume_Å3_per_atom": 12.35, "magnetic_order": "none", "dimensions_of_bonding": 3, "is_polar": false, "nearest_neighbours_Å": {"Zn–F": 2.22, "Cd–F": 2.32}, "neighbours": {"Cd": "8 F at 2.32 Å [CdF₈ cube]", "Zn": "8 F at 2.22 Å [ZnF₈ cube]", "F": "1 Zn at 2.22 Å and 3 Cd at 2.32 Å"}, "shortest_distances_of_other_pairs_Å": {"Cd–Cd": 3.74, "Cd–Zn": 3.74}, "lowest_mixture_of_other_formulas": [{"formula": "CdF2", "space_group": "Fm-3m", "share_of_atoms": 0.75, "formation_energy_eV_per_atom": -2.495, "structure_is_from": "the Materials Project"}, {"formula": "ZnF2", "space_group": "P4_2/mnm", "share_of_atoms": 0.25, "formation_energy_eV_per_atom": -2.591, "structure_is_from": "the Materials Project"}], "energy_above_that_mixture_meV_per_atom": 51}, "notes_on_the_results": {"notes": ["Through its 8 F, Cd shares edges with 8 Cd and 4 Zn. Through its 8 F, Zn shares edges with 12 Cd.", "No moments survive from a start with parallel spins.", "The band gap is indirect, from X to Γ. The least direct gap lies at Γ."]}, "run_times": {"relaxation_and_ground_state": ["The learned potential PET-MAD, first guess at the structure, which DFT may not use (12 atoms): 16 s on 4 vCPUs (Intel Xeon).", "r²SCAN single point, 2 runs (12 atoms): 6 s (256 k-points) and 15 s (54 k-points, spin-polarised) on 4 vCPUs (Intel Xeon).", "r²SCAN relaxation (12 atoms, 54 k-points, 4 steps): 12 s on 4 vCPUs (Intel Xeon).", "r²SCAN single point with band energies, 3 runs (12 atoms, 54 k-points): from 5 s (bands at 7 k-points) to 10 s (bands at 36 k-points) on 4 vCPUs (Intel Xeon), summing to 24 s.", "Together these used 4.9 vCPU-minutes."]}}